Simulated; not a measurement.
{"formula": "C14H15BrO4S", "space_group": "P-1", "property": "relaxed structure and formation energy", "method": {"name": "r²SCAN+rVV10", "program": "dft", "known_error": "On molecular and organic crystals with hydrogen in our tests, none with a Hubbard U, it put 14 formation energies 0.1 eV per atom below their measured enthalpies, and made volumes 5% too small, on average. Its competing phases and elements may have used any of our builds. Put on one zero, their energies agreed within 0.13 meV per atom in nine of ten, but about one magnetic run in fifty ended in another state."}, "notes": ["The hull is built from a list of measured and predicted phases of these elements, in the same method. Most of those were relaxed by a learned potential and then loosely by DFT, which in a few left the potential's cell as it was.", "The formation energy leaves out zero-point energy, which matters with so much hydrogen.", "The cohesive energy is relative to free atoms, and not to free molecules.", "An organic compound can lie far above the hull and still keep, since its bonds change only over high barriers.", "The groups are judged by their atoms' distances, and leave out bonds to metals.", "A label such as C1 counts that element's sites, in the structure's order.", "The formation energy is relative to graphite, H₂ molecules, O₂ molecules, orthorhombic S₈ and solid Br₂.", "Our list of phases has no other structure of this formula, so none was compared.", "In a crystal of molecules, the gap in r²SCAN+rVV10 was typically 35 to 45% narrower than by G₀W₀ in our tests."], "structure": {"cell": {"a": 8.605, "b": 9.441, "c": 9.815, "alpha": 73.27, "beta": 81.37, "gamma": 64.9}, "sites": [["C", "2i", 0.0276, 0.0843, 0.2637], ["C", "2i", 0.0439, 0.3815, 0.7285], ["C", "2i", 0.1195, 0.9635, 0.7344], ["C", "2i", 0.1433, 0.2006, 0.7481], ["C", "2i", 0.1461, 0.0573, 0.1334], ["C", "2i", 0.1564, 0.4694, 0.6998], ["C", "2i", 0.2627, 0.4788, 0.7836], ["C", "2i", 0.286, 0.6158, 0.5579], ["C", "2i", 0.336, 0.7087, 0.4387], ["C", "2i", 0.351, 0.573, 0.6932], ["C", "2i", 0.4585, 0.7608, 0.457], ["C", "2i", 0.477, 0.622, 0.7112], ["C", "2i", 0.4736, 0.2845, 0.4088], ["C", "2i", 0.4779, 0.2537, 0.9859], ["H", "2i", 0.0264, 0.788, 0.7365], ["H", "2i", 0.0345, 0.6017, 0.1732], ["H", "2i", 0.0455, 0.5716, 0.3571], ["H", "2i", 0.0976, 0.0165, 0.3623], ["H", "2i", 0.079, 0.1407, 0.0373], ["H", "2i", 0.1891, 0.9041, 0.8334], ["H", "2i", 0.1871, 0.9346, 0.1223], ["H", "2i", 0.2105, 0.9387, 0.6451], ["H", "2i", 0.2606, 0.0776, 0.1382], ["H", "2i", 0.2829, 0.7387, 0.3359], ["H", "2i", 0.4318, 0.6885, 0.0506], ["H", "2i", 0.4642, 0.4142, 0.1875], ["H", "2i", 0.5036, 0.8337, 0.3675], ["H", "2i", 0.4883, 0.1724, 0.9223], ["H", "2i", 0.5035, 0.8117, 0.9023], ["O", "2i", 0.0446, 0.1373, 0.7181], ["O", "2i", 0.1693, 0.5514, 0.5619], ["O", "2i", 0.2583, 0.5394, 0.0283], ["O", "2i", 0.2882, 0.1234, 0.7899], ["S", "2i", 0.262, 0.407, 0.9698], ["Br", "2i", 0.3031, 0.2122, 0.3907]], "relaxed_in": "r²SCAN+rVV10", "before_relaxation": {"source": "a measured one from the Crystallography Open Database", "space_group": "P-1", "cell": {"a": 8.454, "b": 9.882, "c": 10.323, "alpha": 72.36, "beta": 81.2, "gamma": 65.44}, "sites": [["C", "2i", 0.0195, 0.0757, 0.2606], ["C", "2i", 0.0363, 0.3784, 0.7351], ["C", "2i", 0.1221, 0.9773, 0.7402], ["C", "2i", 0.138, 0.2072, 0.7546], ["C", "2i", 0.1468, 0.0548, 0.1473], ["C", "2i", 0.1513, 0.4645, 0.7068], ["C", "2i", 0.2557, 0.4773, 0.785], ["C", "2i", 0.2826, 0.6069, 0.5677], ["C", "2i", 0.3327, 0.6968, 0.4533], ["C", "2i", 0.3457, 0.5694, 0.6968], ["C", "2i", 0.4525, 0.751, 0.4691], ["C", "2i", 0.4701, 0.6215, 0.7124], ["C", "2i", 0.4794, 0.2894, 0.4026], ["C", "2i", 0.4798, 0.2618, 0.9755], ["H", "2i", 0.0329, 0.8158, 0.7418], ["H", "2i", 0.0347, 0.6044, 0.1836], ["H", "2i", 0.0412, 0.5822, 0.34], ["H", "2i", 0.08, 0.0196, 0.3452], ["H", "2i", 0.0889, 0.1122, 0.0628], ["H", "2i", 0.1843, 0.9231, 0.8242], ["H", "2i", 0.2019, 0.9473, 0.1499], ["H", "2i", 0.204, 0.9566, 0.6648], ["H", "2i", 0.2332, 0.0913, 0.1548], ["H", "2i", 0.2877, 0.7199, 0.3689], ["H", "2i", 0.4408, 0.6872, 0.0535], ["H", "2i", 0.4834, 0.403, 0.2035], ["H", "2i", 0.4882, 0.8144, 0.3949], ["H", "2i", 0.4965, 0.1959, 0.9185], ["H", "2i", 0.4989, 0.799, 0.9319], ["O", "2i", 0.041, 0.1435, 0.7276], ["O", "2i", 0.1656, 0.5416, 0.5729], ["O", "2i", 0.2583, 0.5257, 0.0205], ["O", "2i", 0.2856, 0.1366, 0.7909], ["S", "2i", 0.261, 0.4031, 0.9633], ["Br", "2i", 0.3114, 0.2141, 0.3877]]}}, "values": {"formation_energy_eV_per_atom": -0.232, "energy_above_hull_meV_per_atom": 223, "cohesive_energy_eV_per_atom": 4.77, "band_gap_eV": 3.65, "gap_is_direct": false, "least_direct_gap_eV": 3.72, "density_g_per_cm3": 1.73, "volume_Å3_per_atom": 9.87, "magnetic_order": "none", "covalent_groups_of_non_metals_per_formula_unit": {"C14H15BrO4S": 1}, "dimensions_of_bonding": 0, "is_polar": false, "nearest_neighbours_Å": {"C–H": 1.08, "C–O": 1.21, "C–C": 1.36, "O–S": 1.5, "C–Br": 1.91}, "neighbours": {"C1 and C2": "2 H at 1.09 to 1.10 Å (107° apart) and 2 C at 1.47 to 1.52 Å (C–C–C 112 to 113°)", "C3": "2 H at 1.09 Å (109° apart), 1 O at 1.46 Å and 1 C at 1.51 Å (O–C–C 107°)", "C4": "2 O at 1.21 and 1.33 Å (125° apart) and 1 C at 1.52 Å", "C5": "3 H at 1.09 Å and 1 C at 1.52 Å", "C6 and C8": "2 C at 1.36 to 1.47 Å and 1 O at 1.37 Å", "C7": "2 C at 1.36 and 1.44 Å (107° apart) and 1 S at 1.76 Å", "C9, C11 and C12": "1 H at 1.08 Å and 2 C at 1.38 to 1.40 Å (C–C–C 116 to 120°)", "C10": "3 C (2 at 1.40 and 1 at 1.44 Å)", "C13": "2 C at 1.38 and 1.40 Å (124° apart) and 1 Br at 1.91 Å", "C14": "3 H at 1.09 Å and 1 S at 1.80 Å", "H1, H2, H3, H4, H5, H6, H7, H8, H9, H10, H11, H12, H13, H14 and H15": "1 C at 1.08 to 1.10 Å", "O1 and O2": "2 C at 1.33 to 1.46 Å (107 to 117° apart)", "O3": "1 S at 1.50 Å", "O4": "1 C at 1.21 Å", "S": "1 O at 1.50 Å and 2 C at 1.76 and 1.80 Å", "Br": "1 C at 1.91 Å"}, "lowest_mixture_of_other_formulas": [{"formula": "(H3O)Br·3H2O", "space_group": "P2_1", "share_of_atoms": 0.4, "formation_energy_eV_per_atom": -0.999, "structure_is_from": "the Materials Project"}, {"formula": "C", "share_of_atoms": 0.357}, {"formula": "CH4", "space_group": "I-43m", "share_of_atoms": 0.214, "formation_energy_eV_per_atom": -0.258, "structure_is_from": "the Materials Project"}, {"formula": "S", "share_of_atoms": 0.029}], "energy_above_that_mixture_meV_per_atom": 223}, "measured": ["Measured at 298 K: a = 8.454 Å, b = 9.882 Å, c = 10.323 Å, α = 72.36°, β = 81.20° and γ = 65.44° (Choi et al., Acta Crystallographica E, 2009; COD 2221233). The relaxed volume is 7.5% smaller. In the measured cell, the relaxed fractional coordinates put every atom but H within 0.18 Å of its measured place, and every H within 0.40 Å. A measured place of H is often rough, above all where it was found with X-rays, which hardly see H and put it too near the atom that it is bonded to."], "notes_on_the_results": {"notes": ["DFT reaches this structure both by itself and after a learned potential has taken the relaxation's first steps. No distortion of lower symmetry was looked for, except any that an order of spins or orbitals brings, so the crystal may be unstable against one.", "Its volume ends 7% smaller than in the measured structure from which it began. The calculation leaves out thermal and zero-point expansion.", "The strongest bonds, judged by their lengths, form separate C₁₄H₁₅O₄SBr groups, and the shortest contact between those is H–O at 2.19 Å. Between atoms other than H it is C–O at 3.25 Å.", "No moments survive from a start with parallel spins.", "The band gap is indirect, from the zone-boundary point k = (0.5, 0.5, 0) to the zone-boundary point k = (0, 0.5, 0). The least direct gap lies at a point near k = (0.28, 0.56, −0.08). Here k is in the reciprocal axes of the conventional cell."]}, "run_times": {"relaxation_and_ground_state": ["The learned potential PET-MAD, first guess at the structure, which DFT may not use (70 atoms): 67 s on 4 vCPUs (AMD EPYC).", "r²SCAN+rVV10 single point, 2 runs (70 atoms, 18 k-points, spin-polarised): 14 to 25 s each on 16 vCPUs.", "r²SCAN+rVV10 relaxation, 4 runs (70 atoms): from 18 s (18 k-points, 2 steps) to 71 s (12 k-points, 15 steps) on 16 vCPUs (Intel Xeon), summing to 3.4 min.", "r²SCAN+rVV10 single point with band energies, 3 runs (70 atoms, 18 k-points): from 31 s (bands at 45 k-points) to 59 s (bands at 97 k-points) on 16 vCPUs, summing to 2.2 min.", "Together these used 1.8 vCPU-hours."]}}